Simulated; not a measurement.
{"formula": "Ge", "space_group": "Fd-3m", "property": "a dopant's or impurity's charge states, levels and formation energy", "of": {"defect": "N on Ge's site"}, "series": ["Guests on Ge's site in Ge (Fd-3m)", "N on Ge's site in different crystals"], "results": {"r²SCAN": {"method": {"name": "r²SCAN supercell at one k-point, searched from several starting structures in PBEsol, with more supplied afterwards, corrected for its size, and set against HSE06's band edges, with the energies of the states that are stable or nearly so from a larger supercell of 128 atoms at four k-points", "program": "VASP 6.6.1 for the supercells and the alignment of the band edges, and our DFT code for the host's permittivities, gap in HSE06 and competing phases, with our own scripts for the search, the relaxations and the size correction", "known_error": "As it's run here, 16 levels of single donors were 0.12 eV from measured ones on average, or 39% of their mean depth. It gave no value for 4 more, which may be the harder ones. For impurities of all sorts it missed our pass mark in Ge, since it lacked over a fifth of the levels and it often mistook the change from one guest to another: 29 levels were 24% of the gap off on average, and mostly too high. The tests of the method as it's run here weren't blind: the calculation, and our rules for which values count, were refined after results on those cases had been seen, though nothing was fitted to them. With earlier builds and no larger supercell, a blind test missed our pass mark on 20 donors, whose depths were 0.15 eV from measured ones on average (75% of the mean depth). Formation energies were checked only for 8 interstitial 3d metals in Si, and were 0.43 eV (16%) from measured ones on average, and mostly too low.", "formation_energies": "They are VASP's, all raised by 0.12 eV, which is our DFT code's difference from it on single points at a charge of −1, each with its own elements. That is because VASP's PAW files here are lighter."}, "values": {"host_band_gap_in_HSE06_eV": 0.76, "stable_charges": [1, -1], "transition_levels": [{"charges": "+1/-1", "above_valence_band_eV": 0.28, "below_conduction_band_eV": 0.48}], "formation_energy_with_fermi_level_at_valence_band_top_eV": {"+1": 3.53, "-1": 4.1, "-2": 5.14, "-3": 6.02}, "formation_energy_with_fermi_level_in_mid_gap_eV": 3.72, "growth_for_these_energies": {"favours_the_defect": "most", "chemical_potentials_from_elements_at_0_K_eV": {"N": -1.03, "Ge": 0.0}, "in_equilibrium_with": ["N₂ gas at 1000 K and 1 bar"]}}, "bader_charges": {"method": "Bader's partition of r²SCAN's density in our DFT code, on VASP's structures and spins, in units of e. They are usually much smaller than formal charges.", "by_the_cell's_charge": {"+1": {"guest": -1.3, "atom_that_it_replaces": 0.0, "nearest_neighbours": [{"element": "Ge", "count": 4, "mean_charge": 0.38, "in_the_perfect_crystal": 0.0}]}, "−1": {"guest": -1.27, "atom_that_it_replaces": 0.0, "nearest_neighbours": [{"element": "Ge", "count": 4, "mean_charge": 0.33, "in_the_perfect_crystal": 0.0}]}}}, "second_code": {"method": "Our DFT code repeated the stable states in r²SCAN as single points on VASP's structures and spins, with its own PAW files and its own energies of the elements. It then searched each for a lower electronic state, with the spin free and the atoms held. The structures, the band edges, any change in a larger supercell and any hydrogen-like estimate are taken from the first calculation, so those aren't checked.", "levels_above_valence_band": {"(+1/−1)": {"VASP_eV": 0.28, "dft_eV": 0.28, "difference_as_percent_of_the_gap": -0.9}}, "formation_energy_from_the_elements_in_mid_gap": {"VASP_eV": 2.57, "dft_eV": 2.69, "difference_as_percent": 4.6}, "search_by_charge": {"+1": "It found no state more than 0.05 eV lower.", "−1": "It found no state more than 0.05 eV lower."}}}, "HSE06": {"method": {"name": "HSE06 supercell at one k-point, with the atoms relaxed from where r²SCAN left them after a search in PBEsol, and from the structures that were supplied afterwards, and corrected for its size, with r²SCAN's changes of energy in a larger supercell of 128 atoms at four k-points", "program": "Our DFT code, after the semilocal runs in VASP 6.6.1, with our own scripts for the search, the relaxations and the size correction", "known_error": "As it's run here, 19 levels of single donors were 0.10 eV from measured ones on average, or 32% of their mean depth. It gave no value for 1 more, which may be the harder ones. For impurities of all sorts it missed our pass mark in Ge, since it lacked over a fifth of the levels and it often mistook the change from one guest to another: 30 levels were 24% of the gap off on average, and mostly too high. The tests of the method as it's run here weren't blind: the calculation, and our rules for which values count, were refined after results on those cases had been seen, though nothing was fitted to them. With an earlier build of VASP, no larger supercell and the atoms held, a blind test missed our pass mark on 20 donors, whose depths were 0.13 eV from measured ones on average (59% of the mean depth)."}, "values": {"host_band_gap_eV": 0.76, "stable_charges": [1, -1], "further_charges_may_be_stable": true, "transition_levels": [{"charges": "+1/-1", "below_conduction_band_eV": 0.41}]}}, "DD-RSH-CAM": {"method": {"name": "DD-RSH-CAM supercell at one k-point, with the atoms relaxed from where r²SCAN left them after a search in PBEsol, and from the structures that were supplied afterwards, and corrected for its size, with r²SCAN's changes of energy in a larger supercell of 128 atoms at four k-points", "program": "Our DFT code, after the semilocal runs in VASP 6.6.1, with our own scripts for the search, the relaxations and the size correction", "known_error": "As it's run here, 20 levels of single donors were 0.15 eV from measured ones on average, or 50% of their mean depth, and mostly too deep. For impurities of all sorts it missed our pass mark in Ge, since it lacked over a fifth of the levels and it often mistook the change from one guest to another: 30 levels were 23% of the gap off on average, and mostly too high. The tests of the method as it's run here weren't blind: the calculation, and our rules for which values count, were refined after results on those cases had been seen, though nothing was fitted to them. With an earlier build of VASP, no larger supercell and the atoms held, a blind test missed our pass mark on 17 donors, whose depths were 0.19 eV from measured ones on average (79% of the mean depth)."}, "values": {"host_band_gap_eV": 0.71, "stable_charges": [1, -1], "further_charges_may_be_stable": true, "transition_levels": [{"charges": "+1/-1", "above_valence_band_eV": 0.22, "below_conduction_band_eV": 0.49}]}}}, "formation_energy_from_the_elements_in_mid_gap": {"about": "The guest comes from its element at 0 K, and any atom that it replaces returns to its own, so no compound limits their chemical potentials. The Fermi level is in the middle of HSE06's gap, and each method has its own lowest charge there. The elements have r²SCAN's structures and magnetic orders in each method, but for weak moments and moves worth under 0.05 eV, and any change that r²SCAN found in a larger supercell is added in each. Unless it's noted otherwise, the r²SCAN and rev-vdW-DF2 values are VASP's, shifted by our DFT code's difference from it on single points in r²SCAN. The HSE06 value comes from the same code and supercells as its levels, with no dispersion forces. The rev-vdW-DF2 value comes from single points in VASP on r²SCAN's structures and spins, at each charge within 0.5 eV of the lowest in r²SCAN. HSE06's and rev-vdW-DF2's formation energies haven't been checked against measurements.", "r²SCAN": {"program": "VASP, shifted towards our DFT code", "charge": -1, "energy_eV": 2.69}, "HSE06": {"program": "our DFT code", "charge": -1, "energy_eV": 3.03, "by_charge_with_fermi_level_at_valence_band_top_eV": {"+1": 2.71, "−1": 3.41}}, "rev-vdW-DF2": {"program": "VASP, shifted towards our DFT code", "charge": -1, "energy_eV": 1.77}, "agreement": {"on_the_sign": "they agree", "spread_eV": 1.26, "spread_as_percent_of_the_mean_size": 50}}, "explaining_quantities": {"about": "These are for the first supercell, and the charges that came out stable, except those whose energy is only an estimate. Each functional relaxes from the last one's structure, and stops once it's predicted to gain under 8 meV more (16 in r²SCAN, after its first step), so distances may be a few hundredths of an Å off its own minimum, or still the last one's. One k-point can split bonds that should be equal, by as much as 6% for a soft centre in a narrow gap, and so a splitting of that size doesn't show a real distortion. A guest's move off its site may be false too. Orbitals are Kohn–Sham ones at the supercell's one k-point, which misses the band edges, and count from that functional's own valence-band top with no correction for the cell's charge, so they aren't transition levels. The nearest atoms needn't all be bonded.", "host_band_edges_on_r²SCAN's_structure_with_the_mean_potentials_aligned": {"r²SCAN": {"valence_band_top_eV": 0.0, "conduction_band_bottom_eV": 0.39}, "HSE06": {"valence_band_top_eV": -0.14, "conduction_band_bottom_eV": 0.62}}, "host_static_permittivity_in_r²SCAN_principal_values": [17.6, 17.6, 17.6], "r²SCAN": {"moments_and_shares": "within VASP's atomic spheres", "nearest_atoms_of_the_replaced_atom_Å": {"Ge": [2.45, 2.45, 2.46, 2.46]}, "by_charge": {"+1": {"nearest_atoms_Å": {"Ge": [2.16, 2.16, 2.17, 2.17]}, "guest_off_its_site_Å": 0.01, "the_cell's_moment_μB": 0, "highest_filled_orbital": {"eV": -0.29, "percent_on_the_guest": 2}, "lowest_empty_orbital": {"eV": -0.1, "percent_on_the_guest": 15}}, "-1": {"nearest_atoms_Å": {"Ge": [2.11, 2.11, 2.16, 2.16]}, "guest_off_its_site_Å": 0.02, "largest_move_of_a_host_atom_Å": 0.37, "the_cell's_moment_μB": 0, "highest_filled_orbital": {"eV": -0.05, "percent_on_the_guest": 14}, "lowest_empty_orbital": {"eV": 0.87, "percent_on_the_guest": 9}}}}, "HSE06": {"moments_and_shares": "Hirshfeld's and Voronoi's, in our DFT code", "nearest_atoms_of_the_replaced_atom_Å": {"Ge": [2.45, 2.45, 2.46, 2.46]}, "by_charge": {"+1": {"nearest_atoms_Å": {"Ge": [2.14, 2.14, 2.15, 2.15]}, "guest_off_its_site_Å": 0.01, "the_cell's_moment_μB": 0, "highest_filled_orbital": {"eV": -0.38, "percent_on_the_guest": 1}, "lowest_empty_orbital": {"eV": 0.28, "percent_on_the_guest": 12}}, "-1": {"nearest_atoms_Å": {"Ge": [2.1, 2.11, 2.16, 2.16]}, "guest_off_its_site_Å": 0.02, "largest_move_of_a_host_atom_Å": 0.37, "the_cell's_moment_μB": 0, "highest_filled_orbital": {"eV": -0.03, "percent_on_the_guest": 12}, "lowest_empty_orbital": {"eV": 1.23, "percent_on_the_guest": 8}}}}, "DD-RSH-CAM": {"moments_and_shares": "Hirshfeld's and Voronoi's, in our DFT code", "nearest_atoms_of_the_replaced_atom_Å": {"Ge": [2.45, 2.45, 2.46, 2.46]}, "by_charge": {"+1": {"nearest_atoms_Å": {"Ge": [2.13, 2.13, 2.14, 2.14]}, "guest_off_its_site_Å": 0.01, "largest_move_of_a_host_atom_Å": 0.33, "the_cell's_moment_μB": 0, "highest_filled_orbital": {"eV": -0.34, "percent_on_the_guest": 1}, "lowest_empty_orbital": {"eV": 0.13, "percent_on_the_guest": 11}}, "-1": {"nearest_atoms_Å": {"Ge": [2.09, 2.1, 2.15, 2.15]}, "guest_off_its_site_Å": 0.02, "largest_move_of_a_host_atom_Å": 0.38, "the_cell's_moment_μB": 0, "highest_filled_orbital": {"eV": -0.14, "percent_on_the_guest": 11}, "lowest_empty_orbital": {"eV": 1.12, "percent_on_the_guest": 8}}}}}, "structure": {"host": {"relaxed_in": "r²SCAN", "relaxed_by": "our DFT code", "origin_choice": 2, "cell": {"a": 5.676}, "sites": [["Ge", "8a", 0.125, 0.125, 0.125]], "starting_structure": "a measured one from the Crystallography Open Database"}, "defect_in_r²SCAN": {"supercell_vectors_Å": [[8.515, -8.515, 0.0], [8.515, 0.0, 8.515], [0.0, -8.515, 8.515]], "the_16_nearest_atoms_from_the_guest_by_charge_Å": {"+1": [["Ge", -1.25, 1.26, 1.22], ["Ge", 1.25, -1.26, 1.22], ["Ge", -1.24, -1.24, -1.27], ["Ge", 1.24, 1.24, -1.26], ["Ge", 0.04, -2.78, -2.8], ["Ge", -0.04, 2.78, -2.8], ["Ge", -2.79, 0.04, -2.81], ["Ge", -2.79, 2.8, -0.05], ["Ge", 2.81, 0.02, 2.79], ["Ge", 2.8, -2.8, -0.05], ["Ge", -2.81, -0.01, 2.79], ["Ge", 2.8, 2.8, 0.02], ["Ge", -2.8, -2.8, 0.02], ["Ge", 2.79, -0.04, -2.81], ["Ge", 0.03, 2.81, 2.79], ["Ge", -0.03, -2.81, 2.79]], "-1": [["Ge", -1.18, -1.19, -1.28], ["Ge", 1.19, 1.2, -1.26], ["Ge", -1.26, 1.29, 1.18], ["Ge", 1.29, -1.27, 1.18], ["Ge", -2.76, -2.77, -0.03], ["Ge", -2.78, 0.04, 2.76], ["Ge", 2.77, 2.78, -0.02], ["Ge", 0.04, -2.79, 2.76], ["Ge", 2.8, -0.04, 2.77], ["Ge", -0.03, 2.8, 2.77], ["Ge", -2.78, 0.01, -2.8], ["Ge", 2.78, -0.01, -2.8], ["Ge", -0.02, 2.79, -2.8], ["Ge", 0.02, -2.78, -2.8], ["Ge", -2.81, 2.82, 0.0], ["Ge", 2.82, -2.82, 0.0]]}}}, "notes": {"on all the methods": ["Charges from +1 to −3 were calculated, in a supercell of 54 atoms whose images lie 12.0 Å apart. There, at one mean-value k-point, away from Γ, VASP relaxed 50 defect structures with PBEsol, and then, with r²SCAN, the best at each charge that the defect held. A relaxation stops, often at its first step in the second functional, once it is predicted to gain under 4 meV more in the first or 8 meV in the second (16 after its first step), and that gain is counted. One that runs out of steps may have up to 50 meV left. The size correction (after Kumagai and Oba) uses a static permittivity of 17.6. Across a direct gap of only 0.35 eV that permittivity may be too large, and so the correction too small. Of the structures in PBEsol, 28 began from random distortions, at charges of −1, −2 and −3. Where PBEsol left other forms near the best there, the lowest few were relaxed in r²SCAN too. Next, three in PBEsol began from the best structure of a nearby charge. Of the forms from PBEsol, the best with the guest on its site was also relaxed in r²SCAN, however high it lay, at −2 and −3. That stage found no clearly lower state that is counted. After all that, two more structures were supplied, since other runs of ours suggested a lower state or a further stable charge. At +1 and −1 there were two from a separate search of ours for the same defect, in r²SCAN and HSE06, whose moves of the atoms were copied from a wider supercell. Each was relaxed in r²SCAN in the first supercell and, if it was sound there, in the larger one, which decides. At +1 it gave the only state that the defect holds by itself in r²SCAN. At −1 it gave no clearly lower state that is counted in r²SCAN. No such find was supplied at other charges, whose changes in the larger supercell stay as they were.", "Only the nearest neighbours are listed, so longer bonds may be left out.", "Every value leaves out spin–orbit coupling, which in r²SCAN narrows the host's gap by 0.09 eV (26%).", "The host was relaxed with its symmetry kept. On a coarser k-mesh that both codes took, VASP's gap with the supercell's PAW files differs from our DFT code's in HSE06 by −0.033 eV (−4.3%), and in DD-RSH-CAM by −0.028 eV (−4.0%).", "DD-RSH-CAM's share of exact exchange comes from the electronic permittivity in r²SCAN, and wasn't made self-consistent. Fitted to the screening in the random-phase approximation on r²SCAN's bands, its inverse range is 1.20 Å⁻¹.", "On r²SCAN's lattice Ge's conduction-band bottom lies at Γ in r²SCAN, and in HSE06 the valleys at Γ and L are level to within 0.01 eV. A shallow donor's estimate takes the mass at Γ, which is much lighter, so it is too shallow.", "The search can still miss a lower structure. In 91 settled defects of a random sample, twelve further random starting structures at each charge that they held lowered the least energy at some Fermi level by over 0.1 eV in 11, in r²SCAN's first supercell. The median of those falls was 0.4 eV (17% of the gap), and the largest 1.9 eV. Counting unstable charges too, 27 of 424 states fell by over 0.1 eV. This record's values include no such further random structures.", "To scale any error here, 0.1 eV is 13% of this crystal's gap in HSE06. The tests and other runs of ours that the methods' notes cite mostly used earlier builds of the programs."], "on r²SCAN": ["Aligned by the mean electrostatic potential, HSE06's valence-band top lies 0.14 eV below r²SCAN's, and its conduction-band bottom 0.23 eV above r²SCAN's, whose gap is 0.39 eV with the supercell's settings. Unless it is said below, a deep level stays put while those edges move, so its depth changes by that edge's shift.", "With r²SCAN, VASP also relaxed the states that are stable or nearly so in a larger supercell, of 128 atoms whose images lie 16.1 Å apart, and corrected them likewise. That changed their energies by −0.27 eV at +1, +0.18 eV at −1, +0.23 eV at −2 and +0.38 eV at −3. In that cell they and the perfect crystal were last relaxed with four k-points in place of one, which by itself changed their energies by up to 0.10 eV. But at −2 and −3 the run with four can't be used, as it didn't finish, moved the far atoms too or brought one of the defect's levels into a band. So the energy there is less sure, and takes that change from the nearest charge that has its own. The results include those changes, while the structures are the first cell's. Any other charge takes the change of the nearest one that was repeated. Counting from the valence-band top, the first cell alone gave (+1/−1) at 0.06 eV. A still larger cell might move (+1/−1) and the formation energy by up to as much again, either way.", "The level (+1/−1) takes more than one electron at once (negative U), and there the charge 0 lies 0.27 eV higher by a hydrogen-like estimate.", "At a charge of +1, it has 4 Ge at 2.16 Å, where Ge had 4 Ge at 2.46 Å. At a charge of −1, it has 4 Ge at 2.11 to 2.16 Å, where Ge had 4 Ge at 2.46 Å.", "At a charge of −3 it or the atoms near it can rearrange, but the best such structure that was found misses being stable by 0.40 eV where it comes nearest: it has 3 Ge at 1.90 to 2.05 Å, where Ge had 4 Ge at 2.46 Å (of which 1 Ge is now 3.21 Å away), and lies 1.1 Å off the site, and one Ge atom has moved 1.0 Å towards the defect's site.", "N₂ is taken as no richer than at 1000 K and 1 bar, and all else is at 0 K.", "The chemical potentials rest on energies at 0 K in r²SCAN, by our DFT code, of the elements, the host and any competing phases, each relaxed within its symmetry and searched for lower magnetic states in small cells. Those phases were picked from lists of known and predicted crystals by earlier calculations and learned potentials' estimates, so one may have been missed. Unmeasured cells that seem to be only the host with a little of the guest weren't counted."], "on HSE06": ["Our DFT code then relaxed the perfect cell and six of the defect's structures in HSE06, on the same lattice. The perfect cell's atoms hardly moved. The valence-band top is the perfect cell's highest level, moved by HSE06's step from its k-point to the true top, and the gap of 0.8 eV is HSE06's by our DFT code.", "At each structure's end our DFT code searched for a lower electronic state, with the net spin free. The atoms were held in that search, so it can miss a state that is lower only once they have moved. For the states that count it found none more than 0.03 eV lower.", "Last, this hybrid relaxed the defect straight from each supplied structure. At +1 that gave the state that counts, whose gain on relaxing is from there. At −1 that gave no clearly lower state that is counted.", "With r²SCAN, VASP also relaxed the states that are stable or nearly so in a larger supercell, of 128 atoms whose images lie 16.1 Å apart, and corrected them likewise. That changed their energies by −0.27 eV at +1, +0.18 eV at −1, +0.23 eV at −2 and +0.38 eV at −3. In that cell they and the perfect crystal were last relaxed with four k-points in place of one, which by itself changed their energies by up to 0.10 eV. But at −2 and −3 the run with four can't be used, as it didn't finish, moved the far atoms too or brought one of the defect's levels into a band. So the energy there is less sure, and takes that change from the nearest charge that has its own. HSE06 wasn't run in that cell, and its energies at those charges are given the same changes. A still larger cell might move a level by up to as much again, either way. Any other charge takes the change of the nearest one that was repeated.", "As the Fermi level rises through the gap, the defect's charge goes from +1 to −1. (+1/−1) lies 0.35 eV above the valence-band top and 0.41 eV below the conduction-band bottom. It takes more than one electron at once, but there the charge 0 lies 0.08 eV higher, so near that a negative U isn't shown.", "Counting from the valence-band top, the study from r²SCAN's energies, in the same gap, has (+1/−1) at 0.28 eV.", "At a charge of +1, it has 4 Ge at 2.15 Å, where Ge had 4 Ge at 2.46 Å. At a charge of −1, it has 4 Ge at 2.10 to 2.16 Å, where Ge had 4 Ge at 2.46 Å.", "At a charge of −3 it can rearrange, but the best such structure that was found misses being stable by 0.39 eV where it comes nearest: it has 3 Ge at 1.89 to 2.04 Å, where Ge had 4 Ge at 2.46 Å (of which 1 Ge is now 3.19 Å away), and lies 1.1 Å off the site, and one Ge atom has moved 1.0 Å towards the defect's site.", "The defect's own relaxation in HSE06 gained 0.30 eV at +1, 0.13 eV at 0, 0.01 eV at −1, 0.03 eV at −2 and 0.02 eV at −3.", "The following capture's numbers are only for information, and aren't settled, since one of its two states isn't counted as stable. At a charge of 0 the defect can capture a hole from the valence-band top, which frees 0.43 eV. The atoms then move, by 1.5 amu^½ Å in mass-weighted distance, and give 0.08 eV to phonons, so the emission peaks at 0.35 eV. By the forces that set off that motion, the phonons' mean energy is 26 meV, and so the Huang–Rhys factor is 3.3. That makes the band 0.11 eV wide at half its height in the cold, and 0.16 eV at 300 K. The two states' parabolas cross 0.36 eV up, which is the classical barrier to capture without light. Any error in HSE06's gap passes into these energies. This capture is at the level (+1/0), 0.43 eV above the valence-band top and 0.33 eV below the conduction-band bottom. That isn't among the levels above, since the state at a charge of 0 misses being stable by 0.08 eV where it comes nearest. In that state, with one unpaired electron and 42% of the atoms' spin on one N and three Ge, it has 4 Ge at 2.12 to 2.17 Å, where Ge had 4 Ge at 2.46 Å."], "on DD-RSH-CAM": ["Our DFT code then relaxed the perfect cell and six of the defect's structures in DD-RSH-CAM, on the same lattice. The perfect cell's atoms hardly moved. The valence-band top is the perfect cell's highest level, moved by DD-RSH-CAM's step from its k-point to the true top, and the gap of 0.7 eV is DD-RSH-CAM's by our DFT code. DD-RSH-CAM's share of exact exchange falls from 100% at short range to 6% at long range, which is the inverse of the crystal's electronic permittivity, and is half way between at 0.4 Å.", "At each structure's end our DFT code searched for a lower electronic state, with the net spin free. The atoms were held in that search, so it can miss a state that is lower only once they have moved. For the states that count it found none more than 0.03 eV lower.", "Last, this hybrid relaxed the defect straight from each supplied structure. At +1 that gave the state that counts, whose gain on relaxing is from there. At −1 that gave no clearly lower state that is counted.", "With r²SCAN, VASP also relaxed the states that are stable or nearly so in a larger supercell, of 128 atoms whose images lie 16.1 Å apart, and corrected them likewise. That changed their energies by −0.27 eV at +1, +0.18 eV at −1, +0.23 eV at −2 and +0.38 eV at −3. In that cell they and the perfect crystal were last relaxed with four k-points in place of one, which by itself changed their energies by up to 0.10 eV. But at −2 and −3 the run with four can't be used, as it didn't finish, moved the far atoms too or brought one of the defect's levels into a band. So the energy there is less sure, and takes that change from the nearest charge that has its own. DD-RSH-CAM wasn't run in that cell, and its energies at those charges are given the same changes. A still larger cell might move a level by up to as much again, either way. Any other charge takes the change of the nearest one that was repeated.", "As the Fermi level rises through the gap, the defect's charge goes from +1 to −1. (+1/−1) lies 0.22 eV above the valence-band top and 0.49 eV below the conduction-band bottom. It takes more than one electron at once, but there the charge 0 lies 0.08 eV higher, so near that a negative U isn't shown.", "Counting from the valence-band top, the study from r²SCAN's energies, in HSE06's gap of 0.8 eV, has (+1/−1) at 0.28 eV. That puts (+1/−1) 0.48 eV below HSE06's conduction-band bottom.", "At a charge of +1, it has 4 Ge at 2.13 Å, where Ge had 4 Ge at 2.46 Å. At a charge of −1, it has 4 Ge at 2.09 to 2.15 Å, where Ge had 4 Ge at 2.46 Å.", "At a charge of −3 it can rearrange, but the best such structure that was found misses being stable by 0.35 eV where it comes nearest: it has 3 Ge at 1.88 to 2.02 Å, where Ge had 4 Ge at 2.46 Å (of which 1 Ge is now 3.18 Å away), and lies 1.1 Å off the site, and one Ge atom has moved 1.0 Å towards the defect's site.", "The defect's own relaxation in DD-RSH-CAM gained 0.28 eV at +1, 0.11 eV at 0, 0.02 eV at −1, 0.04 eV at −2 and 0.05 eV at −3.", "The following capture's numbers are only for information, and aren't settled, since one of its two states isn't counted as stable. At a charge of +1 the defect can capture an electron from the conduction-band bottom, which frees 0.41 eV. The atoms then move, by 1.5 amu^½ Å in mass-weighted distance, and give 0.08 eV to phonons, so the emission peaks at 0.32 eV. By the forces that set off that motion, the phonons' mean energy is 25 meV, and so the Huang–Rhys factor is 3.4. That makes the band 0.11 eV wide at half its height in the cold, and 0.16 eV at 300 K. The two states' parabolas cross 0.31 eV up, which is the classical barrier to capture without light. Any error in DD-RSH-CAM's gap passes into these energies. This capture is at the level (+1/0), 0.31 eV above the valence-band top and 0.41 eV below the conduction-band bottom. That isn't among the levels above, since the state at a charge of 0 misses being stable by 0.08 eV where it comes nearest. In that state, with one unpaired electron and 42% of the atoms' spin on one N and three Ge, it has 4 Ge at 2.10 to 2.16 Å, where Ge had 4 Ge at 2.46 Å."]}, "run_times": ["HSE06 single point, with a search for lower states, in our DFT code (54 atoms): 12 s on one H200.", "HSE06 relaxation, with a search for lower states, in our DFT code, 5 runs (54 atoms): 17 to 32 s each on one H200.", "HSE06 band edges of the host in our DFT code (2 atoms): 9 s on 16 vCPUs (AMD EPYC).", "DD-RSH-CAM single point, with a search for lower states, in our DFT code (54 atoms): 24 s on one H200.", "DD-RSH-CAM relaxation, with a search for lower states, in our DFT code, 5 runs (54 atoms): 12 to 37 s each on one H200.", "DD-RSH-CAM band edges of the host in our DFT code (2 atoms): 11 s on 16 vCPUs (AMD EPYC).", "HSE06 relaxation, with a search for lower states, in our DFT code, 2 runs (54 atoms): 496 to 891 s each on 8 vCPUs (AMD EPYC).", "HSE06 single point, with a search for lower states, in our DFT code (54 atoms): 186 s on 8 vCPUs (AMD EPYC).", "DD-RSH-CAM relaxation, with a search for lower states, in our DFT code, 2 runs (54 atoms): 676 to 1,379 s each on 8 vCPUs (AMD EPYC).", "DD-RSH-CAM single point, with a search for lower states, in our DFT code (54 atoms): 782 s on 8 vCPUs (Intel Xeon).", "HSE06 single point of a reference in our DFT code, 2 runs (2 atoms): 8 to 21 s each on 8 vCPUs (AMD EPYC).", "r²SCAN single point, with a search for lower states, in our DFT code, 3 runs (54 atoms): 63 to 95 s each on 8 vCPUs (AMD EPYC, Intel Xeon).", "r²SCAN single point of a reference in our DFT code, 2 runs (2 atoms): 3 s each on 8 vCPUs (AMD EPYC)."]}